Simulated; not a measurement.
{"title": "Diffusion of Bi through Al₃Sc, by Al vacancies", "series": ["Bi in intermetallic compounds, on a host atom's site", "Guests in Al₃Sc, on the Al site"], "method": "Plane-wave PAW DFT in our DFT code, in a neutral periodic cell of the ideal crystal, of fixed size, at 0 K, with no zero-point energy or spin–orbit coupling. The learned potential PET-OMat-S 1.0 proposed starting structures, and gives none of the values. r²SCAN relaxed them with quicker settings: a 2×2×2 k-mesh, a smearing of 0.2 eV, coarser grids, larger cores for a host's late metals, and plane waves that fade out around 390 eV. r²SCAN's energies are single points at those structures, on a 6×6×6 mesh (interpolated from a coarser one) with that cutoff at 390 eV and a search for lower electronic and magnetic states, and are extrapolated from a smearing of 0.1 eV to none. PBEsol, RPBE and optB86b-vdW gave single points on the coarse mesh, with spin only where r²SCAN has moments and with those structures stretched to each one's own lattice, and take r²SCAN's correction for the mesh.", "search": "The potential found 8 forms and tried 27 paths between them. r²SCAN then made 9 relaxations, screened the saddles that could matter by single points, and made 4 climbing-image elastic bands, from bent starts. No saddle's vibrations were calculated. The search allows one vacancy, within 5.3 Å of the guest, and at most one host atom on a wrong site, so it leaves out clusters of vacancies. This is diffusion through the perfect lattice, while in a real film grain boundaries are often much faster.", "definitions": "The migration barrier is the highest saddle of the lowest path found on which the guest can travel without end, over the defect's lowest form. The pair has to travel as a whole, so the vacancy must also get round the guest, or leave it and come back. A binding energy is positive where the two attract. The activation energies are the highest saddle over the lone guest on its site, with and without the cost of making the vacancy, and hold at low temperature while few guests are paired. But where a vacancy costs less than the binding energy, most guests on these sites are paired in equilibrium, so the one with equilibrium vacancies counts from the pair, and equals the migration barrier. Clusters aren't allowed for. A guest that prefers another sort of site has to pay that difference too. A removed host atom goes to a reservoir at either of two limits. Each is where the host meets that pure element (face-centred cubic Al; hexagonal close-packed Sc) or, if that comes first, where the other element's vacancies cost nothing. Each method has its own limits, which are named as in r²SCAN. These are outer bounds, which ignore antisites, the host's other compounds and any that the guest would form. A relaxation volume is by how much the defect would swell a free crystal, and directions are on the conventional cell's three axes.", "known_errors": "Against measurements, the main method's activation energies with equilibrium vacancies, taken at a pure element's chemical potential or midway between the two and not at these records' narrower limits, were 51% off on average (2.25 eV, and at worst 101% too high, for Mo in MoSi₂) for 10 cases in TiC, ZrC, NbC, NiAl, MoSi₂, TiSi₂, CoSi₂ and TiN, and 9 were too high. That misses our mark for the values. The other functionals erred alike. The cell's size and the search's limits explain a part. The rest, which wasn't tested, is probably that real samples are off stoichiometry, and diffuse by clusters of defects or along boundaries. So diffusion in a real film may be many decades faster. The barrier wasn't checked apart from the other terms. In tests, a final mesh 1.6 times as dense moved 9 barriers by 0.01 eV on average (0.4% of their size, and 0.03 eV at most), and 21 vacancies' formation energies by 0.03 eV on average (1.4% of their size, and 0.13 eV at most). Cells of twice the size moved 14 barriers by 0.09 eV on average (3.0% of their size, and 0.39 eV at most), and 12 vacancies' formation energies by 0.07 eV on average (2.3% of their size, and 0.29 eV at most). VASP in our DFT code's place moved 7 barriers by 0.01 eV on average (0.3% of their size, and 0.02 eV at most), and 4 vacancies' formation energies by 0.01 eV on average (0.3% of their size, and 0.02 eV at most). The search can miss a lower path or form. Of 53 routes that a test searched again, twice as hard and with other potentials, 4 ended with a saddle or a resting form over 0.1 eV lower, and 2 with one that much higher, by up to 23% of the barrier. Binding energies are less sure in proportion. The denser mesh moved 7 of them by 0.03 eV on average (9% of their size, and 0.06 eV at most), and the larger cells moved 10 by 0.04 eV (10%, and 0.14 eV at most).", "host": {"name": "Al₃Sc", "structure": "Cu₃Au type", "space_group": "Pm-3m (221)", "r²SCAN lattice constants, Å": [4.087, 4.087, 4.087], "r²SCAN bulk modulus, GPa": 94, "supercell": "108 sites, at least 12.26 Å from their images", "formation energy, eV per atom": {"r²SCAN": -0.49, "PBEsol": -0.47, "RPBE": -0.44, "optB86b-vdW": -0.48}, "r²SCAN mean Bader charges, e": {"Al": -0.42, "Sc": 1.25}, "r²SCAN chemical potentials, in eV from the pure elements'": {"Al-rich": {"Al": 0.0, "Sc": -1.97}, "Sc-rich": {"Al": -0.66, "Sc": 0.0}}}, "values": {"migration barrier, eV": {"r²SCAN": 1.3, "PBEsol": 1.16, "RPBE": 1.1, "optB86b-vdW": 1.1}, "vacancy's formation energy, eV": {"against pure Al": {"r²SCAN": 1.51, "PBEsol": 1.57, "RPBE": 1.35, "optB86b-vdW": 1.45}, "Al-rich": {"r²SCAN": 1.51, "PBEsol": 1.57, "RPBE": 1.35, "optB86b-vdW": 1.45}, "Sc-rich": {"r²SCAN": 0.86, "PBEsol": 0.94, "RPBE": 0.76, "optB86b-vdW": 0.81}}, "activation energy with equilibrium vacancies, eV": {"Al-rich": {"r²SCAN": 2.2, "PBEsol": 2.16, "RPBE": 1.89, "optB86b-vdW": 1.98}, "Sc-rich": {"r²SCAN": 1.54, "PBEsol": 1.53, "RPBE": 1.31, "optB86b-vdW": 1.34}}, "binding energy of the lowest pair, eV": {"r²SCAN": 0.62, "PBEsol": 0.57, "RPBE": 0.56, "optB86b-vdW": 0.57}, "activation energy at a fixed concentration of vacancies, eV": {"r²SCAN": 0.68, "PBEsol": 0.58, "RPBE": 0.54, "optB86b-vdW": 0.53}, "r²SCAN binding energy of a pair 5.01 Å apart, partly with the quicker settings, eV": 0.09, "the path's highest hop that moves the guest": {"in which": "the guest moves 2.52 Å", "its top over the lowest pair, eV": {"r²SCAN": 0.83, "PBEsol": 0.78, "RPBE": 0.68, "optB86b-vdW": 0.74}}, "directions": "That barrier is for travel in all three dimensions.", "agreement": "r²SCAN, PBEsol, RPBE and optB86b-vdW put the migration barrier from 1.10 to 1.30 eV, a spread of 15% of r²SCAN's value."}, "rates": {"about": "Each is log₁₀ of a rate in s⁻¹, as ν exp(−E/kT) with that functional's energy. ν is 5.4 THz, the frequency in a sine-shaped well of the limiting hop's r²SCAN height, length and mass. That leaves out the entropy and the number of equivalent hops, which can add two or more decades, and an error of 0.1 eV is 0.75 decades at 400 °C.", "one pair's passages over the highest saddle": {"100 °C": {"r²SCAN": -4.8, "PBEsol": -2.9, "RPBE": -2.1, "optB86b-vdW": -2.1}, "400 °C": {"r²SCAN": 3.0, "PBEsol": 4.1, "RPBE": 4.5, "optB86b-vdW": 4.5}, "800 °C": {"r²SCAN": 6.6, "PBEsol": 7.3, "RPBE": 7.6, "optB86b-vdW": 7.6}}}, "the lowest form, in r²SCAN": {"form": "The guest is on a site of Al, 0.19 Å from its centre. Empty site: Al (2.7 Å from the guest).", "guest's nearest atoms' distances, Å": {"Sc": [2.88, 2.88, 2.97, 2.97], "Al": [2.94, 2.94, 3.01, 3.05, 3.1, 3.1, 3.15]}, "guest's Bader charge, e": -1.23, "guest's Bader volume, Å³": 31.1, "guest's moment, μB": 0.0, "relaxation volume, Å³": 10.5, "atoms around the guest (x y z from it, Å)": "Sc 2.09 -1.97 -0.19; Sc -2.09 -1.97 -0.19; Al 2.18 0.10 1.98; Al -2.18 0.10 1.98; Sc 2.05 2.15 -0.15; Sc -2.05 2.15 -0.15; Al 0.00 2.28 1.97; Al 0.00 -2.05 -2.26; Al -2.12 0.09 -2.26; Al 2.12 0.09 -2.26; Al 0.00 2.21 -2.25"}, "the highest saddle, in r²SCAN": {"on a hop in which": "an atom of Al moves 2.81 Å", "that atom's nearest atoms' distances, Å": {"Al": [2.62, 2.62, 3.16, 3.26, 3.34], "Sc": [2.71, 2.71], "Bi": [3.01]}, "guest's nearest atoms' distances, Å": {"Sc": [2.9, 2.9, 2.93, 2.94], "Al": [3.0, 3.01, 3.01, 3.03, 3.03, 3.05, 3.09, 3.09]}, "guest's Bader charge, e": -1.29, "guest's Bader volume, Å³": 29.8, "guest's moment, μB": 0.0, "relaxation volume, Å³": 15.1, "atoms around the guest (x y z from it, Å)": "Sc -2.03 2.07 -0.02; Sc -2.03 -2.07 -0.02; Sc 2.09 2.06 -0.02; Sc 2.09 -2.06 -0.02; Al 2.13 0.00 2.11; Al -2.13 0.00 -2.13; Al -1.05 0.00 2.83; Al 0.02 2.14 -2.14; Al 0.02 -2.15 -2.14; Al 2.17 0.00 -2.14; Al 0.04 -2.27 2.10; Al 0.04 2.27 2.10"}, "path": {"about": "Energies here are r²SCAN's with the quicker settings, over form A, which is the lowest with the final ones. These hops can be repeated without end, and each round advances the guest by 2.36 Å along [1 -1 1] on average.", "forms": {"A": {"energy, eV": 0.0, "form": "The guest is on a site of Al, 0.19 Å from its centre. Empty site: Al (2.7 Å from the guest)."}, "B": {"energy, eV": 0.52, "form": "The guest is on a site of Al, 0.05 Å from its centre. Empty site: Al (4.1 Å from the guest)."}, "C": {"energy, eV": 0.56, "form": "The guest is on a site of Al, 0.03 Å from its centre. Empty site: Al (4.1 Å from the guest)."}}, "hops": [{"from": "A", "to": "B", "in which": "an atom of Al moves 2.81 Å", "top, eV": 1.28}, {"from": "B", "to": "A", "in which": "an atom of Al moves 2.81 Å", "top, eV": 1.28}, {"from": "A", "to": "C", "in which": "an atom of Al moves 2.82 Å", "top, eV": 1.21}, {"from": "C", "to": "A", "in which": "an atom of Al moves 2.82 Å", "top, eV": 1.21}, {"from": "A", "to": "A", "in which": "the guest moves 2.52 Å", "top, eV": 0.79}]}, "run_times": ["r²SCAN relaxation of the perfect supercell, in our DFT code (108 atoms): 33 s on 16 vCPUs (AMD EPYC).", "r²SCAN single points at the full cutoff, on the fine mesh with a search for lower electronic states, and on the coarse mesh, in our DFT code, 2 runs (107 to 108 atoms): 407 to 453 s each on 16 vCPUs (AMD EPYC).", "single points in PBEsol, RPBE, optB86b-vdW, in our DFT code, 2 runs (107 to 108 atoms): 71 to 81 s each on 8 vCPUs (AMD EPYC).", "relaxations of a reference crystal or molecule in each functional, in our DFT code, 8 runs (1 to 6 atoms): 5 to 50 s each on 8 vCPUs (AMD EPYC, Intel Xeon, Intel Xeon 6975P-C).", "a search for forms and paths with the learned potential PET-OMat-S 1.0, which only proposes structures (107 atoms): 167 s on 8 vCPUs (AMD EPYC).", "a stretch of the search for the lowest path, which is many r²SCAN relaxations and elastic bands, in our DFT code (107 atoms): 90 s on one H100.", "r²SCAN single points at the full cutoff, on the fine mesh with a search for lower electronic states, and on the coarse mesh, in our DFT code, 5 runs (107 to 108 atoms): 22 to 29 s each on one H100.", "single points in PBEsol, RPBE, optB86b-vdW, in our DFT code, 2 runs (107 to 108 atoms): 9 to 19 s each on one H100.", "a search for single sites' forms with the learned potential PET-OMat-S 1.0, which only proposes structures, 2 runs (107 to 108 atoms): 53 to 114 s each on 4 vCPUs (Intel Xeon).", "r²SCAN relaxations of one site, in our DFT code, 2 runs (107 to 108 atoms): 43 to 89 s each on 8 vCPUs (AMD EPYC, AMD EPYC 9755)."]}